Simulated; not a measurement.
{"formula": "Rb2NpSnSe4", "space_group": "P2/m", "property": "electric field gradients and quadrupole couplings", "method": {"name": "r²SCAN+rVV10", "program": "dft", "known_error": "In our tests on 74 crystals, none a known magnet or with a U, 83 quadrupole couplings lay typically 10% from the measured ones, but small ones can be far off, and in four salts with nearly degenerate d orbitals Fe's Mössbauer splittings were mostly 1.6 to 3 times too large."}, "notes": ["The gradients are for atoms at rest. Vzz is the tensor's principal value of largest size. A coupling is the size of eQVzz/h, for the isotope's tabulated quadrupole moment Q (Stone, IAEA, INDC(NDS)-0833, 2021). A site's number counts its element's sites in the structure's order.", "Spin–orbit coupling is left out, which can move the gradients at and beside Np and Sn. In our tests it moved some heavy elements' by next to nothing, and Bi's in Bi₂Se₃ by over half.", "The gradients are those of the magnetic state, whose order, uneven filling of the orbitals or slight distortion can give a site a gradient or an asymmetry that the structure's symmetry forbids. Where it makes a site's atoms differ, the largest is given. An NQR line leaves out the hyperfine field of that order, which would split it.", "The remaining notes are on the crystal's structure and ground state.", "A partly filled 5f shell has several states in r²SCAN, and a calculation can end in one that is up to 0.1 eV per atom above the lowest, with another gap and another ranking of the magnetic orders.", "The ground state's moments on neptunium are the spins alone, without the orbital moments that spin–orbit coupling brings. The real moments on neptunium, and their order, may be quite different, or they may vanish.", "r²SCAN puts the filled 5f levels of neptunium too high and the empty ones too low, so the real gap may be much wider than r²SCAN's.", "r²SCAN+rVV10 can choose the wrong magnetic order, or give one to a crystal that really has none."], "structure": {"cell": {"a": 7.55, "b": 4.288, "c": 8.127, "beta": 107.08}, "sites": [["Rb", "1a", 0, 0, 0], ["Rb", "1e", 0.5, 0.5, 0], ["Np", "1f", 0, 0.5, 0.5], ["Sn", "1g", 0.5, 0, 0.5], ["Se", "2m", 0.2209, 0, 0.6959], ["Se", "2n", 0.2488, 0.5, 0.3031]], "relaxed_in": "r²SCAN+rVV10", "starting_structure": "a calculated one from the Alexandria database"}, "values": {"sites": {"Rb1": {"Vzz_1e21_V_per_m2": -5.15, "asymmetry": 0.19, "Vzz_axis": "at 44° to its shortest bond (to Se)", "isotope": "87Rb", "quadrupole_coupling_size_MHz": 16.6, "highest_NQR_line_MHz": 8.37}, "Rb2": {"Vzz_1e21_V_per_m2": -3.97, "asymmetry": 0.28, "Vzz_axis": "at 44° to its shortest bond (to Se)", "isotope": "87Rb", "quadrupole_coupling_size_MHz": 12.8, "highest_NQR_line_MHz": 6.48}, "Np": {"Vzz_1e21_V_per_m2": null}, "Sn": {"Vzz_1e21_V_per_m2": 1.98, "asymmetry": 0.02}, "Se1": {"Vzz_1e21_V_per_m2": 7.0, "asymmetry": 0.26}, "Se2": {"Vzz_1e21_V_per_m2": -7.45, "asymmetry": 0.14}}}, "ground_state": {"method": "r²SCAN+rVV10", "program": "dft", "energy_above_hull_meV_per_atom": 23, "magnetic_order": "antiferromagnetic"}, "notes_on_the_results": {"notes": ["In 10²¹ V/m², Vzz comes out as +13.0 (asymmetry 0.74) at Np. That isn't given as a value, since the f shell may be partly filled, and this calculation can't be relied on for which of its orbitals are filled."]}, "run_times": {"this_property": ["r²SCAN+rVV10 single point with electric field gradients (16 atoms, 72 k-points, spin-polarised): 34 s on 16 vCPUs (AMD EPYC)."]}}